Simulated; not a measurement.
{"formula": "NdMgCu4", "space_group": "F-43m", "property": "electric field gradients and quadrupole couplings", "method": {"name": "r²SCAN", "program": "our DFT code", "known_error": "In our tests on 74 crystals, 83 quadrupole couplings of various elements lay typically 10% from the measured ones, and within 25% four times in five, though small ones can be far off."}, "notes": ["The gradients are for atoms at rest. Vzz is the tensor's principal value of largest size. A coupling is the size of eQVzz/h, for the isotope's tabulated quadrupole moment Q (Stone, IAEA, INDC(NDS)-0833, 2021).", "In our tests on five metals of lanthanides with 4f in the core, each relaxed in both codes, our DFT code's and VASP's gradients at atoms other than the lanthanide and Pt differed by up to a quarter, and small ones and their asymmetries by more.", "Any hyperfine field from the 4f moments of Nd is left out.", "The remaining notes are on the crystal's structure and ground state.", "Nd is calculated as trivalent, with its 4f electrons held in the core, so their moment and levels are left out. Its PAW file is pslibrary's, regenerated with an added f projector that was set by agreement with VASP."], "structure": {"cell": {"a": 7.268}, "sites": [["Nd", "4a", 0, 0, 0], ["Mg", "4c", 0.25, 0.25, 0.25], ["Cu", "16e", 0.6229, 0.6229, 0.6229]], "relaxed_in": "r²SCAN", "starting_structure": "a calculated one from the Materials Project"}, "values": {"sites": {"Nd": {"Vzz_1e21_V_per_m2": 0.0}, "Mg": {"Vzz_1e21_V_per_m2": 0.0}, "Cu": {"Vzz_1e21_V_per_m2": -4.19, "asymmetry": 0.0, "Vzz_axis": "along ⟨111⟩", "isotope": "63Cu", "quadrupole_coupling_size_MHz": 22.3, "highest_NQR_line_MHz": 11.1}}}, "ground_state": {"method": "r²SCAN", "program": "our DFT code", "energy_above_hull_meV_per_atom": 0, "magnetic_order_without_4f_moments": "none"}, "notes_on_the_results": {"notes": ["Among the atoms of Cu, Vzz lies along 4 different directions.", "By Löwdin's projections, Cu's d orbitals hold 9.76 electrons, and dxy + dx²−y² − (dxz + dyz)/2 − dz² is −0.01, with z along the axis of Vzz. These counts move charge from anions to cations, so they compare only between sites with like neighbours, and to about 0.03 electron. A positive imbalance makes Vzz more positive, but uneven p orbitals, which aren't counted, often outweigh it."]}, "run_times": {"this_property": ["Our DFT code, r²SCAN single point with electric field gradients, 2 runs (6 atoms): 17 s (2,000 k-points) and 32 s (16×16×16 k-mesh) on 4 vCPUs (AMD EPYC).", "Our DFT code, r²SCAN single point (6 atoms, 1,024 k-points): 16 s on 4 vCPUs (AMD EPYC).", "Together these used 4.3 vCPU-minutes."]}}